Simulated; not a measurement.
{"formula": "LaSeF", "space_group": "P-6m2", "property": "piezoelectric response", "method": {"name": "r²SCAN, from the Berry phases and stresses of strained cells, the Born charges and the vibrations at Γ, at 0 K", "program": "dft", "known_error": "In our tests of r²SCAN on three crystals like wurtzite, d₃₃ was 2 to 20% from the measured one, and a soft crystal's coefficients, or those whose electrons' and atoms' parts largely cancel, can be much further off."}, "notes": ["The coefficients are the independent ones of one domain, in Voigt's notation, with x along a and y in the plane of a and b. e is for a held strain, and d for a free crystal. Both change sign in the inverted crystal.", "The remaining notes are on the crystal's structure and ground state.", "The gap in r²SCAN is typically 20 to 30% too narrow, by our tests."], "caution": "The crystal's structure or ground state is in some doubt; see the notes after the results.", "values": {"largest_longitudinal_e_C_per_m2": 0.83, "largest_longitudinal_d_pC_per_N": 10.4, "largest_shear_d_pC_per_N": 20.8, "size_of_hydrostatic_d_pC_per_N": 0.0, "largest_longitudinal_g_mV_m_per_N": 68.4, "largest_thickness_coupling_k2_percent": 2.9, "largest_shear_thickness_coupling_k2_percent": 11.3, "largest_clamped_film_e31f_C_per_m2": 1.26, "largest_harvesting_figure_GPa": 11.5, "e_C_per_m2": {"e22": -0.83}, "d_pC_per_N": {"d22": -10.4}, "elastic_constants_GPa": {"C11": 168, "C12": 88.2, "C13": 33.7, "C33": 142, "C44": 36.6}}, "structure": {"cell": {"a": 4.199, "c": 4.206}, "sites": [["La", "1a", 0, 0, 0], ["Se", "1d", "1/3", "2/3", 0.5], ["F", "1e", "2/3", "1/3", 0]], "relaxed_in": "r²SCAN", "starting_structure": "a calculated one from the Alexandria database"}, "ground_state": {"method": "r²SCAN", "program": "dft", "energy_above_hull_meV_per_atom": 16, "magnetic_order": "none"}, "notes_on_the_results": {"notes": ["The longitudinal e is largest in size along the lattice's [1 −1 0], at −0.83 C/m². Of that, −0.29 comes from the electrons with the atoms held, and −0.54 from the atoms' shifts, to which the vibration at 129 cm⁻¹ (65% Se and 35% La, by kinetic energy) gives −0.40.", "A plate's most nearly longitudinal thickness vibration has a coupling k² of up to 2.9%, with the plate's normal along the lattice's [1 −1 0]. Along it, the static permittivity with the cell held is 15.3, and the stiffness against stretching is 168 GPa. A shear thickness vibration's k² is up to 11.3%, with the normal along a. Its motion is along (x, y, z) = (0.00, 1.00, 0.00), with an e of 0.83 C/m² in size and a stiffness at zero field of 39.7 GPa. The static permittivity along that normal is 15.3.", "In a film that its substrate holds in the plane, the transverse coefficient e₃₁,f, which is the charge on its faces for a stretch in the plane, is up to 1.26 C/m² in size, with the film's normal along the lattice's [1 −1 0]. With that normal, e₃₁,f is +1.26 C/m² for a stretch along (x, y, z) = (0.50, 0.87, 0.00), against +0.17 for one across that. Of the +1.26, +0.45 comes from the electrons with the atoms held, and +0.81 from the atoms' shifts, to which the vibration at 129 cm⁻¹ (65% Se and 35% La, by kinetic energy) gives +0.61. The harvesting figure e₃₁,f²/ε is up to 11.5 GPa, with the normal along the lattice's [1 −1 0], where the film's relative permittivity is 15.7.", "In size, the largest longitudinal d is 10.4 pC/N, along the lattice's [1 −1 0]. The largest voltage coefficient g of a plate with electrodes on its faces, which is d over the free crystal's permittivity, both along its normal, is 68.4 mV m/N, along the lattice's [1 −1 0]. The largest shear coefficient of any cut is 20.8 pC/N in size, with the field along a, and the shear in a plane that contains the field. The crystal isn't polar, so an equal pressure on all sides gives no polarisation.", "The remaining notes are on the crystal's structure and ground state.", "The crystal lies 16 meV per atom above another structure of this formula, one from the Materials Project in space group P6_3/mmc."]}, "run_times": {"this_property": ["r²SCAN DFPT Γ-point phonons, permittivity and Born charges with their ground state (3 atoms, 7×7×7 k-mesh, further k-points of its own for the field's response): 30 s on 4 vCPUs (Intel Xeon).", "r²SCAN single point with Berry-phase polarisation, 5 runs (3 atoms, 8×8×8 k-mesh): 7 to 13 s each on 4 vCPUs (Intel Xeon), summing to 49 s.", "Together these used 5.3 vCPU-minutes."]}}